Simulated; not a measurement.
{"formula": "PdRhTiSe4", "space_group": "Cm", "property": "optical response and colour of a metal", "method": {"name": "r²SCAN", "program": "dft", "known_error": "In our tests on 21 metals, its reflectance near 633 nm missed the measured one by 4 percentage points in the median, but by 19 to 28 in copper, TiN and AuAl₂, and in an earlier test by 38 in VN."}, "notes": ["The spectrum is that of independent particles, without local fields or spin–orbit coupling. The free electrons' damping isn't calculated, but taken as 0.1 eV. The transitions between bands are smeared by 0.1 eV, and their lifetimes, which would smooth peaks and dips, are left out.", "A reflectance is a flat surface's at normal incidence, and the colour is that of its mirror reflection in daylight. They and ε are means over polarisations. The film is free-standing and has that mean ε, and the sunlight is AM1.5G. The sphere is far smaller than the wavelength, and a value for a range is a mean over photon energy.", "The lowest plasmon is taken as the first energy at which ε₁ rises through zero with an ε₂ under 2, or under 5 if that zero is sharp. The strongest peak of energy loss can lie far higher. Over 8 eV ε₁ often grazes zero, so the plasmon can be many eV wide, and another zero could have counted. Its energy hasn't been tested against measurement."], "values": {"unscreened_plasma_energy_of_free_electrons_eV": 2.71, "least_unscreened_plasma_energy_over_polarisations_eV": 2.04, "polarisation_of_plasmon_and_onset": "in the direction in which the crystal conducts best", "lowest_plasmon_eV": 20.06, "interband_onset_eV": null, "reflectance_percent": {"450 nm": 41, "550 nm": 48, "633 nm": 47, "650 nm": 49}, "permittivity_at_633_nm": {"ε1": 1.6, "ε2": 15}, "interband_ε2": {"0.5 eV": 31, "0.75 eV": 28, "1 eV": 25, "1.25 eV": 25, "1.5 eV": 25, "2 eV": 15, "3 eV": 10, "5 eV": 6.1}, "colour_CIELAB": {"L*": 74, "a*": -2, "b*": 7, "C*": 7}, "sunlight_absorbed_by_an_opaque_piece_percent": 50, "daylight_through_a_10_nm_film_percent": 31, "width_of_hyperbolic_range_eV": 0.0, "absorption_of_a_small_sphere_in_water_um2_per_um3": {"400 to 700 nm": 18, "700 to 1350 nm": 5.3}, "mean_interband_ε2_from_800_to_2500_nm": 27}, "structure": {"cell": {"a": 13.457, "b": 3.64, "c": 6.16, "beta": 115.98}, "sites": [["Pd", "2a", 0, 0, 0], ["Rh", "2a", 0.2617, 0, 0.3017], ["Ti", "2a", 0.7513, 0, 0.696], ["Se", "2a", 0.1187, 0, 0.4617], ["Se", "2a", 0.3574, 0, 0.0249], ["Se", "2a", 0.6499, 0, 0.0024], ["Se", "2a", 0.8913, 0, 0.5456]], "relaxed_in": "r²SCAN", "starting_structure": "a calculated one from the Open Quantum Materials Database"}, "ground_state": {"method": "r²SCAN", "program": "dft", "energy_above_hull_meV_per_atom": 10, "magnetic_order": "none"}, "notes_on_the_results": {"notes": ["The free electrons' plasma energy is 2.71 eV (3.1 at 4° from a, 2.9 along b and 2.0 nearly perpendicular to the ab plane). The plasmon is given for light polarised in the direction in which the crystal conducts best. That polarisation's ε₁ first rises through zero at 0.44 eV, but with an ε₂ of 32 that is too damped to count as a plasmon. The lowest zero that is sharp, or has little loss, is the plasmon at 20.06 eV.", "Up to 8 eV, the mean ε₂ of the transitions between bands has a local peak of 31 at 0.6 eV. For light polarised in the direction in which the crystal conducts best, the ε₂ of the transitions between bands is already over 1 at 0.3 eV, the lowest energy that is looked at, so no onset is given. A clear window, in which it stays under 1 just above the plasmon, is looked for only where the plasmon lies under 5 eV.", "At 633 nm, by axis, ε is −0.15 + 13i along b, 0.69 + 14i at 4° from a and 4.3 + 18i nearly perpendicular to the ab plane. Depending on the polarisation, the reflectance runs from 44 to 51%, a contrast of 7 points.", "The absorption of a small sphere of it in water has no strong, clear peak between 0.5 and 5 eV, but rises to 70 μm² per μm³ by 5 eV. The sphere's plasmon needs ε₁ near −3.5 and a small ε₂.", "From 3.95 eV to 5.96 eV, ε₁ is negative for one polarisation and positive for another, and that is the widest of several such stretches. But to count as hyperbolic it has to be larger in size than ε₂ in both, and no such range is 0.05 eV wide. Within that stretch it comes nearest at 4.88 eV, where ε is −1.6 + 6.2i along b and 0.99 + 6.9i along a."]}, "run_times": {"this_property": ["r²SCAN single point with independent-particle optics (7 atoms, 432 k-points, 111 bands, k·p interpolation between the k-points): 2.5 min on 4 vCPUs (AMD EPYC)."]}}